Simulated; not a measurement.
{"material": "amorphous Si₅₀B₂₅Li₂₅ oxide", "nominal_atomic_percent": {"B": 10.0, "Li": 10.0, "O": 60.0, "Si": 20.0}, "how_its_cells_were_made": "The learned potential PET-MAD-S 1.6 cooled 6 melts of about 100 atoms (starting temperature 3900 to 4300 K) at 110 to 120 K/ps, with its pressure corrected to DFT's, to 45% of their starting temperature, and then to 300 K in a few ps. VASP, in r²SCAN+rVV10 without spin, then relaxed each glass's atoms and volume at 0 K. Springs kept the hot anions from pairing. So fast a quench leaves more disorder than a real glass has, and the composition may really crystallise or unmix.", "caution": "Some of these results are doubtful; see the notes after them.", "cells": 6, "density": {"method": "The volume that VASP's r²SCAN+rVV10 gave after the learned potential's quench.", "known_error": "It was 4% from the measured density (root mean square) in 45 oxide glasses and dense films.", "g_per_cm3": 2.27}, "thermal_conductivity": {"method": "Calculated by the harmonic theory of Allen and Feldman, in r²SCAN+rVV10 without spin, by our plane-wave PAW DFT code. That relaxed each cell's atoms again at its volume, to 0.003 eV/Å, and found its force constants by perturbation theory, at 500 eV and Γ. They were interpolated to 4×4×4 wavevectors, with the long-ranged forces of the Born charges. A mode's diffusivity sums its couplings to the others by the heat flux, and we gave that sum's delta function a Gaussian's standard deviation of 1.5 to 1.6 meV, which is four spacings of the lower half of the modes. The modes have Bose–Einstein statistics, and the structure is frozen at every temperature. Anharmonicity, the long free paths of sound waves, any electrons' heat and a film's interfaces are left out.", "known_error": "It usually reads low, and it failed its check on films. For about 55 bulk oxide glasses at room temperature, it gave a median 0.8 of the measured value, and 0.65 to 1.1 for eight in ten. About a quarter of those were measured as diffusivities, which we multiplied by our own heat capacities. For 19 oxide and nitride films the median was 0.8 too, but that range was 0.5 to 1.6, and it predicted the changes between one laboratory's films no better than assuming none. In–Zn and In–Ga–Zn oxides read 0.45 to 0.75, and no oxide of Hf or Zr could be checked. Other temperatures are nearly unchecked, and the cold values can be much lower still, as Si₃N₄'s was at 100 K.", "numerical_tests": "In tests on three to fourteen oxide cells each, other k-points, a higher cutoff or HSE06 moved the value at 300 K by under 2%. Twice the atoms moved Al₂O₃'s by 2%, and SiO₂'s by −1 ± 8%. VASP's force constants, with our own sum, agreed within 3% in two cells.", "cautions": ["Some of these results are doubtful; see the notes after them."], "at_300_k_w_per_m_k": 0.863, "its_standard_error_over_the_cells": 0.03, "by_cell_at_300_k_w_per_m_k": {"1": 0.825, "2": 0.89, "3": 1.0, "4": 0.764, "5": 0.869, "6": 0.826}, "thermal_diffusivity_at_300_k_mm2_per_s": 0.437, "by_temperature_w_per_m_k": {"100 K": 0.42, "150 K": 0.589, "200 K": 0.709, "250 K": 0.797, "300 K": 0.863, "400 K": 0.954, "500 K": 1.01, "600 K": 1.05}, "notes_on_the_results": {"cautions": ["In cell 6, some interpolated modes away from Γ are imaginary, and are left out."]}}, "minimum_thermal_conductivity": {"method": "Cahill and Pohl's formula, for comparison, with the speeds of sound from Voigt's averages of VASP's r²SCAN+rVV10 elastic constants. For those a learned potential proposed how the ions follow a strain.", "known_error": "For about 75 oxides and nitrides, the value at 300 K was a median 1.0 times the measured one, and 0.7 to 1.6 for eight in ten. Such cells' Young's moduli average about a fifth under the measured ones, so the speeds are probably a tenth low.", "longitudinal_and_transverse_speeds_km_per_s": [5.44, 3.23], "at_300_k_w_per_m_k": 1.1, "at_high_temperature_w_per_m_k": 1.2}, "thermodynamics": {"method": "Our harmonic sums over the same r²SCAN+rVV10 modes of our DFT code, at constant volume.", "known_error": "They weren't checked against measurements. They leave out anharmonicity, expansion, the glass transition and the configurational entropy.", "heat_capacity_j_per_g_k": {"100 K": 0.315, "150 K": 0.491, "200 K": 0.641, "250 K": 0.766, "300 K": 0.871, "400 K": 1.03, "500 K": 1.14, "600 K": 1.22}, "vibrational_entropy_at_300_k_j_per_k_and_mole_of_atoms": 14.2, "zero_point_energy_mev_per_atom": 106.0}, "vibrations": {"method": "Our sums over the same harmonic r²SCAN+rVV10 modes and Allen–Feldman diffusivities of our DFT code, with the cells pooled. A participation ratio is 1 where all atoms share a mode's energy equally.", "known_error": "They weren't checked against measurements. In four cells of various glasses, VASP's wavenumbers agreed within about 5 cm⁻¹ (root mean square). So small a cell describes the lowest band poorly, and overstates a localised mode's participation ratio.", "columns": ["per cent of the modes", "their mean diffusivity in mm²/s", "per cent of the conductivity at 300 K", "their mean participation ratio at Γ", "per cent of the infrared intensity at Γ, by the Born charges of every cell"], "by_wavenumber_per_cm": {"0 to 100": [6.1, 0.785, 18.1, 0.43, 0.2], "100 to 200": [12.3, 0.579, 26.3, 0.42, 1.0], "200 to 300": [11.7, 0.476, 19.2, 0.4, 2.1], "300 to 400": [11.8, 0.424, 15.3, 0.43, 3.7], "400 to 500": [11.1, 0.326, 9.7, 0.41, 8.9], "500 to 600": [7.9, 0.245, 4.3, 0.32, 5.0], "600 to 700": [6.5, 0.217, 2.6, 0.25, 3.9], "700 to 800": [5.6, 0.24, 2.0, 0.26, 4.2], "800 to 900": [4.5, 0.129, 0.7, 0.19, 5.1], "900 to 1000": [4.2, 0.098, 0.4, 0.12, 11.3], "1000 to 1100": [6.5, 0.171, 0.7, 0.16, 21.9], "1100 to 1200": [5.5, 0.215, 0.6, 0.16, 11.0], "1200 to 1300": [2.1, 0.164, 0.1, 0.08, 4.7], "1300 to 1400": [1.7, 0.137, 0.1, 0.07, 6.9], "1400 to 1500": [1.9, 0.202, 0.1, 0.06, 8.2], "1500 to 1600": [0.4, 0.048, 0.0, 0.03, 1.3], "2000 to 2100": [0.2, 0.015, 0.0, 0.02, 0.7]}}, "dielectric_response": {"method": "Perturbation theory in r²SCAN+rVV10 by our DFT code, on a shifted 2×2×2 mesh, with the ions' part from the harmonic modes at Γ. One soft mode can dominate that part in a cell, so these are medians over every cell.", "known_error": "These weren't themselves checked against measurements. In 356 oxide cells both constants were a median 2% above those of a method in VASP, whose static constant erred by about 25% against measured oxides. That one was 1.6 to 1.8 times too high for five of nine films with much La or Zr, and only 0.4 to 0.6 of the four highest measured constants, those of Nb₂O₅, SrTa₂O₆, LaLuO₃ and a bismuth borate.", "electronic_dielectric_constant": 2.27, "static_dielectric_constant": 5.29, "mean_born_charges_e": {"B": 2.17, "Li": 1.06, "O": -1.6, "Si": 3.19}}, "notes_on_the_results": {"caution": ["In these cells, as last relaxed in r²SCAN+rVV10 by our DFT code, boron has only two neighbours within 2 Å at 3 of 60 sites. The learned potential's fast quench often leaves such atoms, which a real glass needn't have. In r²SCAN+rVV10, cells with them typically have a harmonic mode at 1,800 to 2,100 cm⁻¹, which cells without them lack."]}, "run_times": ["r²SCAN+rVV10 relaxation, perturbation theory with a field and Allen–Feldman sums in our DFT code, 6 runs (100 atoms): 352 to 482 s each on 16 vCPUs (AMD EPYC)."]}